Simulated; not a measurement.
{"formula": "Ti5Rh4Ir", "space_group": "P4/mmm", "property": "magnetic moments under pressure", "method": {"name": "r²SCAN, from cells of slightly less and more volume with the shape and atoms relaxed, at 0 K", "program": "dft", "known_error": "In our tests of r²SCAN on three strongly magnetic metals, the net moment's fall with pressure was within 12% of the measured one in two of them, but three times too small in YFe₂, and in 29 crystals whose d ln m/d ln V was 1 or more, another meta-GGA found no magnetic order in half, and typically differed by a factor of two in the rest."}, "notes": ["The values leave out spin–orbit coupling."], "caution": "The crystal's structure or ground state is in some doubt; see the notes after the results.", "values": {"log_moment_slope_with_log_volume": 3.65, "hydrostatic_bulk_modulus_GPa": 204}, "structure": {"cell": {"a": 2.941, "c": 17.082}, "sites": [["Ti", "1a", 0, 0, 0], ["Ti", "2g", 0, 0, 0.1995], ["Ti", "2g", 0, 0, 0.3995], ["Rh", "2h", 0.5, 0.5, 0.095], ["Rh", "2h", 0.5, 0.5, 0.3028], ["Ir", "1d", 0.5, 0.5, 0.5]], "relaxed_in": "r²SCAN", "starting_structure": "a calculated one from the Alexandria database"}, "ground_state": {"method": "r²SCAN", "program": "dft", "energy_above_hull_meV_per_atom": 24, "magnetic_order": "ferromagnetic", "kind_of_order_is_decided_in_this_method": false}, "notes_on_the_results": {"notes": ["With 2% less and more volume (steps of 0.02 in ln V), and the shape and atoms relaxed, in the same magnetic order, the pressure changes by +4.28 and −3.88 GPa, which is a bulk modulus of 204 GPa. Each 1% of volume changes a by 0.33% and c by 0.33%.", "The integral of the spin density's size, which is 0.14 μB per atom, changes by −7.08% when squeezed and by +7.53% when stretched, so d ln m/d ln V is 3.65. The net moment changes by −0.122 and +0.110 μB per formula unit.", "The remaining notes are on the crystal's structure and ground state.", "The magnetic order is undecided, since the lowest states are too close to rank with confidence. DFT often gives a metal weak moments that the real one lacks, so this one's may not be real."]}, "run_times": {"this_property": ["r²SCAN relaxation in a fixed cell, 7 runs (10 atoms, 576 k-points, spin-polarised): from 11 s (1 step) to 42 s (4 steps) on 16 vCPUs, summing to 3.5 min."]}}